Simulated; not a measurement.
{"formula": "GaAlSb2", "space_group": "P-4m2", "property": "Seebeck coefficient against doping and temperature", "of": {"carriers": "electrons"}, "method": {"name": "Boltzmann equation at a constant relaxation time, on HSE06's bands with spin–orbit coupling, as our own script fitted them to its levels and r²SCAN's", "program": "The DFT code and BoltzTraP2 26.3.1", "known_error": "In our tests on 16 doped crystals with gaps under 1 eV in r²SCAN, it missed 66 measured coefficients by 20 μV/K in the median, and nine in ten by under 70."}, "notes": ["BoltzTraP2 interpolated the bands from 292 k-points that symmetry leaves distinct, and misses further points near the edges by about 1 meV.", "Each mass is that of one parabolic band with as many electrons and the same conductivity or Seebeck coefficient. Those are of the electrons alone, and count the undoped crystal's own among them.", "The values without an axis are for grains of all orientations side by side.", "While one sign of carrier conducts, the coefficient depends on how the relaxation time changes with energy, and not on its length. The second set of values has scattering in proportion to the density of states, which in doped crystals missed measurements by more, nearly always falling short, and sometimes had the wrong sign.", "Doping only moves the Fermi level in the static crystal's bands, which is crude at 10²¹ per cm³. Phonon drag and polarons are left out, and whether the crystal can be so doped or so heated isn't calculated.", "The remaining notes are on the crystal's structure and ground state.", "Without spin–orbit coupling, a narrow gap in r²SCAN+rVV10 of a compound of Sb, Te, Hg or Tl can be too wide as well as too narrow.", "With spin–orbit coupling a gap in r²SCAN+rVV10 is usually too narrow, so it needn't be nearer the real one than the gap without."], "caution": "Some of these results are doubtful; see the notes after them.", "structure": {"cell": {"a": 4.338, "c": 6.129}, "sites": [["Ga", "1a", 0, 0, 0], ["Al", "1c", 0.5, 0.5, 0.5], ["Sb", "2g", 0, 0.5, 0.2487]], "relaxed_in": "r²SCAN+rVV10", "starting_structure": "an ordered model of a disordered alloy, made by putting other elements into a structure from the Materials Project or the Crystallography Open Database and relaxing it with the learned potential PET-OMat"}, "values": {"net_doping_per_cm3": [1e+18, 1e+19, 1e+20, 1e+21], "seebeck_coefficient_microvolt_per_K": {"300 K": [-312, -136, -51, null], "600 K": [-415, -228, -107, null], "900 K": [-485, -307, -163, null]}, "seebeck_coefficient_with_scattering_by_density_of_states_microvolt_per_K": {"300 K": [-260, -91, 1, null], "600 K": [-345, -157, -16, null], "900 K": [-396, -208, -47, null]}, "seebeck_coefficient_by_axis_microvolt_per_K": {"a": {"300 K": [-314, -138, -52, null], "600 K": [-419, -232, -109, null], "900 K": [-490, -311, -165, null]}, "c": {"300 K": [-307, -132, -46, null], "600 K": [-408, -220, -101, null], "900 K": [-476, -298, -158, null]}}, "conductivity_over_relaxation_time_1e18_per_ohm_m_s": {"300 K": [0.19, 1.8, 15, null], "600 K": [0.18, 1.7, 14, null], "900 K": [0.16, 1.5, 13, null]}, "conductivity_over_relaxation_time_by_axis_1e18_per_ohm_m_s": {"a": {"300 K": [0.19, 1.9, 16, null], "600 K": [0.18, 1.7, 15, null], "900 K": [0.16, 1.6, 14, null]}, "c": {"300 K": [0.2, 1.8, 13, null], "600 K": [0.17, 1.6, 12, null], "900 K": [0.15, 1.4, 11, null]}}, "undoped_seebeck_coefficient_microvolt_per_K": {"600 K": -310, "900 K": -216}, "undoped_seebeck_coefficient_with_scattering_by_density_of_states_microvolt_per_K": {"600 K": -597, "900 K": -396}, "undoped_seebeck_coefficient_by_axis_microvolt_per_K": {"a": {"600 K": -316, "900 K": -227}, "c": {"600 K": -299, "900 K": -193}}, "undoped_conductivity_over_relaxation_time_1e18_per_ohm_m_s": {"600 K": 0.001, "900 K": 0.03}, "undoped_conductivity_over_relaxation_time_by_axis_1e18_per_ohm_m_s": {"a": {"600 K": 0.001, "900 K": 0.031}, "c": {"600 K": 0.00099, "900 K": 0.029}}, "undoped_carriers_of_each_sign_per_cm3": {"600 K": 3900000000000000.0, "900 K": 1.3e+17}, "fermi_level_above_the_conduction_band_bottom_eV": {"300 K": [-0.03, 0.06, 0.25, null], "600 K": [-0.12, 0.02, 0.23, null], "900 K": [-0.24, -0.05, 0.19, null]}, "conductivity_mass_in_electron_masses": {"300 K": [0.15, 0.15, 0.19, null], "600 K": [0.16, 0.17, 0.2, null], "900 K": [0.18, 0.19, 0.22, null]}, "seebeck_mass_in_electron_masses": {"300 K": [0.24, 0.25, 0.37, null], "600 K": [0.27, 0.28, 0.42, null], "900 K": [0.35, 0.36, 0.5, null]}, "highest_power_factor_over_relaxation_time_1e10_W_per_m_K2_s": {"300 K": 8.2, "600 K": 31, "900 K": 68}, "doping_at_that_power_factor_per_cm3": {"300 K": 7e+20, "600 K": 7e+20, "900 K": 8e+20}, "seebeck_coefficient_at_that_power_factor_microvolt_per_K": {"300 K": -36, "600 K": -69, "900 K": -98}, "with_a_coefficient_of_at_least_100_microvolt_per_K": {"highest_power_factor_over_relaxation_time_1e10_W_per_m_K2_s": {"300 K": 3.4, "600 K": 17, "900 K": 66}, "doping_at_that_power_factor_per_cm3": {"300 K": 1e+19, "600 K": 1e+20, "900 K": 7e+20}, "seebeck_coefficient_at_that_power_factor_microvolt_per_K": {"300 K": -125, "600 K": -100, "900 K": -100}}, "gap_of_these_bands_eV": 0.86}, "ground_state": {"method": "r²SCAN+rVV10", "program": "dft", "energy_above_hull_meV_per_atom": 4, "magnetic_order": "none"}, "notes_on_the_results": {"notes": ["The bands are r²SCAN's, corrected by a fit to HSE06's own levels at 63 k-points. Near the edges the fit misses a point that is left out of it by about 2 meV, on average.", "The bands have a gap of 0.86 eV, against a gap of 0.56 eV in r²SCAN with spin–orbit coupling.", "Within 0.3 eV of their bottom, the conduction bands have minima at R (2 valleys), at Γ (one valley, 0.17 eV higher) and at M (one valley, 0.29 eV higher). Valleys with a barrier of under 15 meV between them count as one.", "The undoped crystal's own electrons and holes change the coefficient by 10 μV/K or more up to 10¹⁸ per cm³ at 900 K, and the second set's often at heavier doping and lower temperature too. Those values hang on the gap, and on giving electrons and holes the same relaxation time.", "The undoped values hang on the gap, and the coefficient above all on the assumption that electrons and holes have the same relaxation time. At 600 K they hold only for a perfect crystal, since a real one's defects can outnumber so few carriers. At 300 K the gap is too wide for the sums to give them.", "A null Seebeck coefficient at one doping is where the Fermi level would lie over 0.5 eV beyond the gap, which wasn't calculated.", "The highest power factor is sought among the dopings of 10¹⁷ to 10²¹ per cm³ that give the coefficient the carriers' own sign, and leave the Fermi level within 0.5 eV of the gap. At 300, 600 and 900 K it is still rising at one of those limits. At 300, 600 and 900 K its coefficient is under 100 μV/K in size, so the carriers' own conduction of heat would leave a poor thermoelectric."]}, "run_times": {"this_property": ["r²SCAN single point, 2 runs (4 atoms): 5 s (72 k-points) and 13 s (360 k-points) on 4 vCPUs.", "r²SCAN single point with band energies, 4 runs (4 atoms, 245 k-points): from 7 s (bands at 7 k-points) to 17 s (bands at 100 k-points) on 4 vCPUs, summing to 45 s.", "r²SCAN+SOC single point with band energies, 4 runs (4 atoms, 150 k-points): from 11 s (bands at 4 k-points) to 19 s (bands at 48 k-points) on 4 vCPUs (Intel Xeon), summing to 58 s.", "r²SCAN+SOC single point with band energies, 2 runs (4 atoms, 150 k-points): 10 s (bands at 102 k-points) and 11 s (bands at 124 k-points) on 16 vCPUs (AMD EPYC).", "Gaussian-process model of a hybrid's correction to the bands, 3 runs: 1 to 2 s each on 4 vCPUs (AMD EPYC), summing to 4 s.", "HSE06+SOC single point with band energies, 2 runs (4 atoms, 64 k-points, light settings): 56 s (bands at 20 k-points) and 82 s (bands at 28 k-points) on 16 vCPUs (AMD EPYC).", "BoltzTraP2, band interpolation and Boltzmann transport (4 atoms, 14 bands, 292 irreducible k-points): 17 s on 4 vCPUs (AMD EPYC).", "BoltzTraP2, band interpolation and search for valleys (4 atoms, 14 bands, 292 irreducible k-points): 15 s on 4 vCPUs (AMD EPYC).", "Together these used 53 vCPU-minutes."]}}